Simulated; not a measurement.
{"formula": "ScCu2Ge2", "space_group": "I4/mmm", "property": "plasma frequency and Fermi velocity", "method": {"name": "r²SCAN", "program": "The DFT code and BoltzTraP2 26.3.1", "known_error": "In our tests on 28 metals, its plasma frequencies missed the measured ones by 13% in the median and were mostly too high, most of all in the magnets Fe and FeSn, at 1.7 and 2.6 times the measured."}, "notes": ["BoltzTraP2 interpolated the bands from 264 irreducible k-points. The sums over the Fermi surface are at 300 K, without spin–orbit coupling. The plasma frequency is Drude's, unscreened. All electrons are taken to have one mean free path λ, which isn't calculated. Correlations that make electrons heavier are left out."], "structure": {"cell": {"a": 3.878, "c": 10.397}, "sites": [["Sc", "2a", 0, 0, 0], ["Cu", "4d", 0, 0.5, 0.25], ["Ge", "4e", 0, 0, 0.3855]], "relaxed_in": "r²SCAN", "starting_structure": "a calculated one from the Alexandria database"}, "values": {"plasma_frequency_eV": 4.34, "rms_fermi_velocity_1e5_m_per_s": 7.44, "resistivity_times_mean_free_path_1e-16_ohm_m2": 20.1, "lowest_plasma_frequency_eV": 3.83, "highest_plasma_frequency_eV": 4.57, "resistivity_times_mean_free_path_along_best_axis_1e-16_ohm_m2": 19.2, "resistivity_times_mean_free_path_along_worst_axis_1e-16_ohm_m2": 22.0}, "ground_state": {"method": "r²SCAN", "program": "dft", "energy_above_hull_meV_per_atom": 43, "magnetic_order": "none"}, "notes_on_the_results": {"notes": ["The plasma frequency is 4.57 eV in the ab plane and 3.83 along c, with a root mean square of 4.34. On their own k-mesh, these sums have 0.20 states per eV and atom at the Fermi level.", "The resistivity times λ is 19.2 × 10⁻¹⁶ Ω m² in the ab plane and 22.0 along c, with a harmonic mean of 20.1."]}, "run_times": {"this_property": ["r²SCAN single point with band energies, 3 runs (5 atoms, 576 k-points): from 10 s (bands at 89 k-points) to 15 s (bands at 320 k-points) on 4 vCPUs (AMD EPYC), summing to 40 s.", "BoltzTraP2, band interpolation and Boltzmann transport, 2 runs (5 atoms, 2 bands): 8 s (89 irreducible k-points) and 9 s (264 irreducible k-points) on 4 vCPUs (AMD EPYC).", "Together these used 3.8 vCPU-minutes."]}}